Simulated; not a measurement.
{"formula": "BiMn3O8", "space_group": "P4_332", "property": "refractive index and optical absorption", "method": {"name": "r²SCAN+U by independent particles, moved to HSE06's gap, without excitons, local fields, phonons or spin–orbit coupling", "program": "dft", "known_error": "We have no test on magnets, and in our tests on 54 other crystals with direct gaps over 1.2 eV, it missed the refractive index measured below the gap by 3% on average."}, "notes": ["In a magnet one shift for all transitions is crude, and those within an ion's own shell, which colour many such crystals, are missing. If p, d or f levels of Bi form a band edge, spin–orbit coupling mixes them, which can brighten a weak or forbidden transition, though not one that parity forbids.", "The onsets share the error of HSE06's gap. In our tests on 44 magnetic insulators of 3d metals, HSE06 missed the measured gap, mostly an edge of absorption, by 0.7 eV on average, and was usually too wide.", "The remaining notes are on the crystal's structure and ground state.", "In our tests on oxides, the gap in r²SCAN with a U missed measured ones by 0.5 eV on average, and was about as often too wide as too narrow.", "r²SCAN+U can choose the wrong magnetic order, or give one to a crystal that really has none."], "caution": "Some of these results are doubtful; see the notes after them.", "values": {"refractive_index_at_long_wavelengths": 2.52, "electronic_permittivity": 6.33, "refractive_index_at_589_nm": 2.84, "abbe_number": null, "onset_of_direct_absorption_at_1_per_μm_eV": 2.2, "onset_above_band_gap_eV": 0.61, "onset_of_direct_absorption_at_10_per_μm_eV": 2.6, "direct_absorption_at_589_nm_per_μm": 0.53, "efficiency_of_an_ideal_solar_cell_0.5_μm_thick_by_direct_absorption_percent": 13.6}, "structure": {"cell": {"a": 8.473}, "sites": [["Bi", "4a", 0.125, 0.125, 0.125], ["Mn", "12d", 0.125, 0.5983, 0.6517], ["O", "8c", 0.3761, 0.3761, 0.3761], ["O", "24e", 0.0707, 0.8617, 0.097]], "relaxed_in": "r²SCAN+U (U = 1.7 eV on Mn)", "starting_structure": "a calculated one from the Alexandria database"}, "ground_state": {"method": "r²SCAN+U", "program": "dft", "energy_above_hull_meV_per_atom": 123, "magnetic_order": "ferromagnetic"}, "notes_on_the_results": {"notes": ["Every transition is moved up by 0.83 eV, which makes the least direct gap 2.02 eV, as in HSE06. The band gap in HSE06 is 1.59 eV, and without a phonon or the flip of a spin nothing is absorbed between the two.", "The transition across r²SCAN+U's least direct gap, at Γ, is forbidden or nearly so: its Kane energy 2|p|²/m is under 0.01 eV. The first transition at that point whose mean Kane energy is 1 eV or more lies 0.88 eV higher.", "Up to 9 eV, the mean ε₂, smoothed by 0.1 eV, has 5 peaks, of which the lowest in energy and the most prominent are 2.3 at 2.7 eV, 8.9 at 4.2 eV, 7.1 at 6.8 eV and 4.4 at 8.1 eV.", "Light of 589 nm lies above the direct gap, so the index there is the real part of a complex one, which we haven't tested and which can change fast with the wavelength. The index rises by 0.2697 from 656 to 486 nm, for an Abbe number of 6.8, which doesn't count, since the crystal absorbs at or near those wavelengths.", "Sunlight (AM1.5G) offers 25.8 mA/cm² above the band gap of 1.59 eV, of which a film 500 nm thick on a mirror, with no reflection at its front, absorbs 11.6 by direct transitions. With only the radiative loss of a perfect absorber with that gap, a film's efficiency would be 13.6%."]}, "run_times": {"this_property": ["HSE06 single point with band energies (48 atoms, 2×2×2 k-mesh, bands at 1 k-point, spin-polarised): 91 s on 32 vCPUs (Intel Xeon).", "r²SCAN+U single point with independent-particle optics (48 atoms, 5×5×5 k-mesh, 426 bands, k·p interpolation between the k-points, spin-polarised): 3.7 min on 16 vCPUs (Intel Xeon).", "r²SCAN+U single point with independent-particle optics (48 atoms, 5×5×5 k-mesh, 1 k-point for the optics, 120 empty bands, spin-polarised): 2.6 min on 16 vCPUs (Intel Xeon).", "Together these used 2.5 vCPU-hours."]}}